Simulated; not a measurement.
{"formula": "K2CaTiO4", "space_group": "Pmn2_1", "property": "relaxed structure and formation energy", "method": {"name": "r²SCAN", "program": "dft", "known_error": "On oxides and halides in our tests, it missed measured formation enthalpies by 0.07 eV per atom and volumes by 1% on average. Its competing phases and elements may have used any of our builds. Put on one zero, their energies agreed within 0.13 meV per atom in nine of ten, but about one magnetic run in fifty ended in another state."}, "notes": ["A learned potential took the relaxation's first steps, and DFT finished it. No distortion of lower symmetry was looked for, except any that an order of spins or orbitals brings, so the crystal may be unstable against one.", "The hull is built from a list of measured and predicted phases of these elements, in the same method. Most of those were relaxed by a learned potential and then loosely by DFT, which in a few left the potential's cell as it was.", "In our tests the cohesive energies of 22 transition metals missed by 0.4 eV per atom on average, and a compound carries its elements' errors in proportion.", "A label such as O1 counts that element's sites, in the structure's order.", "The formation energy is relative to bcc K, fcc Ca, ω-Ti (lower in r²SCAN than its usual form) and O₂ molecules.", "Our list of phases has no other structure of this formula, so none was compared.", "In a wide-gap oxide of Ti, V, Nb, Ta, Mo or W, the gap in r²SCAN is typically 0 to 15% below the measured edge of absorption, by our tests."], "values": {"formation_energy_eV_per_atom": -2.713, "energy_above_hull_meV_per_atom": 83, "cohesive_energy_eV_per_atom": 5.19, "band_gap_eV": 4.05, "gap_is_direct": false, "least_direct_gap_eV": 4.09, "density_g_per_cm3": 2.58, "volume_Å3_per_atom": 18.48, "magnetic_order": "none", "dimensions_of_bonding": 3, "is_polar": true, "nearest_neighbours_Å": {"Ti–O": 1.8, "Ca–O": 2.19, "K–O": 2.55}, "neighbours": {"K": "5 O (4 at 2.55 to 2.71 and 1 at 3.26 Å)", "Ca": "4 O (1 at 2.19, 1 at 2.23 and 2 at 2.30 Å) [CaO₄ tetrahedron, angles 105 to 118°]", "Ti": "4 O (1 at 1.80, 1 at 1.82 and 2 at 1.85 Å) [TiO₄ tetrahedron, angles 106 to 114°]", "O1": "1 Ti at 1.82 Å, 1 Ca at 2.23 Å and 2 K at 2.65 Å", "O2": "1 Ti at 1.80 Å, 1 Ca at 2.19 Å and 2 K at 2.55 Å", "O3": "1 Ti at 1.85 Å, 1 Ca at 2.30 Å and 3 K (1 at 2.67, 1 at 2.71 and 1 at 3.26 Å)"}, "shortest_distances_of_other_pairs_Å": {"K–K": 3.42, "Ca–Ti": 3.52, "K–Ti": 3.58, "K–Ca": 3.64}, "lowest_mixture_of_other_formulas": [{"formula": "K2TiO3", "space_group": "Cmcm", "share_of_atoms": 0.75, "formation_energy_eV_per_atom": -2.655, "structure_is_from": "the Materials Project"}, {"formula": "CaO", "space_group": "Fm-3m", "share_of_atoms": 0.25, "formation_energy_eV_per_atom": -3.219, "structure_is_from": "the Materials Project"}], "energy_above_that_mixture_meV_per_atom": 83}, "structure": {"cell": {"a": 7.037, "b": 7.106, "c": 5.913}, "sites": [["K", "4b", 0.243, 0.1643, 0], ["Ca", "2a", 0, 0.3664, 0.4852], ["Ti", "2a", 0, 0.6622, 0.9792], ["O", "2a", 0, 0.4325, 0.1158], ["O", "2a", 0, 0.6296, 0.6766], ["O", "4b", 0.2203, 0.7916, 0.0472]], "relaxed_in": "r²SCAN", "before_relaxation": {"source": "a calculated one from the Alexandria database", "space_group": "Pmn2_1", "cell": {"a": 7.118, "b": 7.126, "c": 6.024}, "sites": [["K", "4b", 0.2448, 0.1664, 0], ["Ca", "2a", 0, 0.3657, 0.4867], ["Ti", "2a", 0, 0.6621, 0.9819], ["O", "2a", 0, 0.4325, 0.1214], ["O", "2a", 0, 0.6272, 0.682], ["O", "4b", 0.2202, 0.7913, 0.05]]}}, "notes_on_the_results": {"notes": ["Through its 4 O, Ca shares corners with 4 Ti. Through its 4 O, Ti shares corners with 4 Ca. That count leaves out K.", "No moments survive from a start with parallel spins.", "The band gap is indirect, from the zone-boundary point k = (0, 0.5, 0) to Γ. The least direct gap lies at Γ. Here k is in the reciprocal axes of the conventional cell."]}, "run_times": {"relaxation_and_ground_state": ["The learned potential PET-MAD, first guess at the structure, which DFT may not use (16 atoms): 8 s on 4 vCPUs (AMD EPYC).", "r²SCAN single point, 2 runs (16 atoms): 24 s (36 k-points, spin-polarised) and 37 s (128 k-points) on 4 vCPUs (Intel Xeon).", "r²SCAN relaxation (16 atoms, 36 k-points, 4 steps): 30 s on 4 vCPUs (Intel Xeon).", "r²SCAN single point with band energies (16 atoms, 36 k-points, bands at 55 k-points): 12 s on 16 vCPUs (Intel Xeon).", "r²SCAN single point with band energies (16 atoms, 36 k-points, bands at 8 k-points): 19 s on 4 vCPUs (Intel Xeon).", "Together these used 11 vCPU-minutes."]}}